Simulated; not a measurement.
{"formula": "La8RhIr3Au4", "space_group": "R-3m", "property": "plasma frequency and Fermi velocity", "method": {"name": "r²SCAN", "program": "The DFT code and BoltzTraP2 26.3.1", "known_error": "In our tests on 28 metals, its plasma frequencies missed the measured ones by 13% in the median and were mostly too high, most of all in the magnets Fe and FeSn, at 1.7 and 2.6 times the measured."}, "notes": ["BoltzTraP2 interpolated the bands from 3009 irreducible k-points. The sums over the Fermi surface are at 300 K, without spin–orbit coupling. The plasma frequency is Drude's, unscreened. All electrons are taken to have one mean free path λ, which isn't calculated. Correlations that make electrons heavier are left out."], "values": {"plasma_frequency_eV": 3.17, "rms_fermi_velocity_1e5_m_per_s": 5.04, "resistivity_times_mean_free_path_1e-16_ohm_m2": 27.0, "lowest_plasma_frequency_eV": 3.03, "highest_plasma_frequency_eV": 3.43, "resistivity_times_mean_free_path_along_best_axis_1e-16_ohm_m2": 22.4, "resistivity_times_mean_free_path_along_worst_axis_1e-16_ohm_m2": 30.1}, "structure": {"cell": {"a": 8.462, "c": 21.608}, "sites": [["La", "6c", 0, 0, 0.2609], ["La", "18h", 0.1661, 0.8339, 0.5941], ["Rh", "3a", 0, 0, 0], ["Ir", "9e", 0.5, 0, 0], ["Au", "3b", 0, 0, 0.5], ["Au", "9d", 0.5, 0, 0.5]], "relaxed_in": "r²SCAN", "starting_structure": "a calculated one from the Alexandria database"}, "ground_state": {"method": "r²SCAN", "program": "dft", "energy_above_hull_meV_per_atom": 39, "magnetic_order": "none"}, "notes_on_the_results": {"notes": ["The plasma frequency is 3.03 eV in the ab plane and 3.43 along c, with a root mean square of 3.17. On their own k-mesh, these sums have 0.42 states per eV and atom at the Fermi level.", "The resistivity times λ is 30.1 × 10⁻¹⁶ Ω m² in the ab plane and 22.4 along c, with a harmonic mean of 27.0."]}, "run_times": {"this_property": ["r²SCAN single point with band energies, 16 runs (16 atoms, 5×5×5 k-mesh): from 20 s (bands at 32 k-points) to 2.1 min (bands at 601 k-points) on 16 vCPUs, summing to 20 min.", "BoltzTraP2, band interpolation and Boltzmann transport, 6 runs (16 atoms, 8 bands): from 4 s (32 irreducible k-points) to 64 s (3,009 irreducible k-points) on 4 vCPUs (AMD EPYC), summing to 89 s.", "Together these used 5.4 vCPU-hours."]}}